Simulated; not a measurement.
{"formula": "ZnRh2O4", "space_group": "Fd-3m", "property": "point defect", "of": {"defect": "Zn on Rh's site"}, "method": {"name": "HSE06 supercell at one k-point, with the atoms held where r²SCAN left them after a search in PBEsol, and corrected for its size", "program": "VASP 6.6.1, with our DFT code for the band gap and the permittivities, and pydefect 0.10.1 for the correction"}, "notes": ["Charges from +1 to −1 were calculated, in a supercell of 84 atoms whose images lie 10.4 Å apart. There, at one mean-value k-point, away from Γ, VASP relaxed eight defect structures with PBEsol, and then, with r²SCAN, the best at each charge that the defect held. A relaxation stops, often at its first step in the second functional, once it is predicted to gain under 4 meV more in the first or 8 meV in the second, and that gain is counted. One that runs out of steps may have up to 50 meV left. The size correction (after Kumagai and Oba) uses a static permittivity of 11.0.", "Only the nearest neighbours are listed, so longer bonds may be left out.", "In such a compound of Rh, HSE06's gap may be too wide as well as too narrow, and the levels' depths err with it.", "The remaining notes are on the crystal's structure and ground state.", "The gap of an oxide of Zn, Cd, In or tetravalent Sn in r²SCAN is often half the real one."], "caution": "Some of these results are doubtful; see the notes after them.", "values": {"host_band_gap_eV": 2.9, "stable_charges": [0, -1], "transition_levels": [{"charges": "0/-1", "above_valence_band_eV": null, "below_conduction_band_eV": null}]}, "structure": {"origin_choice": 2, "cell": {"a": 8.521}, "sites": [["Zn", "8a", 0.125, 0.125, 0.125], ["Rh", "16d", 0.5, 0.5, 0.5], ["O", "32e", 0.2599, 0.2599, 0.2599]], "relaxed_in": "r²SCAN", "starting_structure": "a measured one from the Crystallography Open Database"}, "ground_state": {"method": "r²SCAN", "program": "our DFT code", "energy_above_hull_meV_per_atom": 0, "magnetic_order": "none"}, "notes_on_the_results": {"notes": ["VASP then ran HSE06 on three of the defect's structures and on the perfect cell, with the atoms held. Those are the states that were stable in r²SCAN or might become so, and the hybrid hasn't tested any other charge. The valence-band top is the perfect cell's highest level, moved by r²SCAN's step from its k-point to the true top, and the gap of 2.9 eV is HSE06's by our DFT code.", "A carrier that is widely spread in r²SCAN isn't shown to be localised in the hybrid. In so small a cell its exchange with itself and the size correction then make its level too deep, so that isn't settled. In our tests such acceptors came out 0.15 to 0.35 eV deeper than measured.", "As the Fermi level rises through the gap, the defect's charge goes from 0 to −1. (0/−1) isn't settled, and came out 0.52 eV above the valence-band top and 2.38 eV below the conduction-band bottom. No positive state was found to be stable in the gap (though the crossing (+1/0) lies only 0.02 eV inside the valence band).", "Counting from the valence-band top, the study from r²SCAN's energies, in the same gap, has (0/−1) not settled.", "At a charge of −1, it has 6 O at 2.10 Å, where Rh had 6 O at 2.05 Å. At a charge of 0, with one unpaired electron, it has 6 O at 2.12 Å, where Rh had 6 O at 2.05 Å.", "At a charge of 0 the structure wasn't relaxed in the hybrid, and may spread the hole too far in so polar a crystal, so its level may be deeper."], "on_the_method": {"known_error": "This sort of defect wasn't checked systematically, but donors' levels deeper than 0.1 eV were 0.3 eV from measured ones on average, and anion vacancies' 0.5 eV."}}, "run_times": {"this_property": ["Our DFT code, r²SCAN single point (14 atoms, 4×4×4 k-mesh): 4 s on 4 vCPUs (AMD EPYC 9R14).", "Our DFT code, HSE06 single point with band energies (14 atoms, 5×5×5 k-mesh, bands at 3 k-points): 57 s on 16 vCPUs (AMD EPYC).", "Our DFT code, r²SCAN single point with band energies (14 atoms, 5×5×5 k-mesh, bands at 4 k-points): 7 s on 4 vCPUs (AMD EPYC).", "Our DFT code, r²SCAN DFPT Γ-point phonons, permittivity and Born charges with their ground state (14 atoms, 5×5×5 k-mesh, further k-points of its own for the field's response): 37 s on 16 vCPUs (AMD EPYC).", "pydefect, finite-size charge corrections, 17 runs: 2 to 4 s each on 4 vCPUs, summing to 46 s.", "Its runs, timed or not, include those on the perfect crystal, and the semilocal search for the defect's structures."]}}